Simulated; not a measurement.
{"formula": "KSr2PuO6", "space_group": "P2_1/c", "property": "effective masses", "method": {"name": "r²SCAN without spin–orbit coupling or phonons, as the bare bands' conductivity masses, averaged over each edge's carriers at 300 K", "program": "The DFT code and BoltzTraP2 26.3.1"}, "notes": ["A carrier's mass is the harmonic mean over directions.", "The distance to the next band is the least at one k-point, among the states within 0.1 eV of the edge.", "A density-of-states mass is that of one band with both spins which would hold as many carriers.", "The moments are held in their order, which a real crystal may have lost at 300 K. Another order, even of nearly the same energy, can halve or double a heavy mass.", "Values are capped at 50 mₑ. A heavier mass is only rough, and the interpolation's noise can make it far too light.", "In reality an actinide's 5f bands are much changed by spin–orbit coupling and by correlation, which are left out, so the figures for any edge that is made of them are only a rough guide.", "Coordinates of k are in the reciprocal axes of the conventional cell.", "The remaining notes are on the crystal's structure and ground state.", "A partly filled 5f shell has several states in r²SCAN, and a calculation can end in one that is up to 0.1 eV per atom above the lowest, with another gap and another ranking of the magnetic orders.", "r²SCAN puts the filled 5f levels of plutonium too high and the empty ones too low, so the real gap may be much wider than r²SCAN's, as it was by 1.5 to 2 eV in our tests of three dioxides.", "With spin–orbit coupling a gap in r²SCAN is usually too narrow, so it needn't be nearer the real one than the gap without.", "r²SCAN can choose the wrong magnetic order, or give one to a crystal that really has none."], "caution": "Some of these results are doubtful; see the notes after them.", "structure": {"cell": {"a": 5.971, "b": 6.349, "c": 10.327, "beta": 123.47}, "sites": [["K", "2a", 0, 0, 0], ["Sr", "4e", 0.2163, 0.0499, 0.7338], ["Pu", "2d", 0.5, 0, 0.5], ["O", "4e", 0.1872, 0.1621, 0.4638], ["O", "4e", 0.2466, 0.7483, 0.899], ["O", "4e", 0.4238, 0.092, 0.2942]], "relaxed_in": "r²SCAN", "starting_structure": "a calculated one from the Alexandria database"}, "values": {"electron_mass_mₑ": 34, "electron_masses_by_direction_mₑ": {"at 14° from a": 20, "along b": 47, "at 14° from the normal to the ab plane": "over 50"}, "electron_density_of_states_mass_mₑ": 18, "effective_density_of_conduction_states_at_300_K_per_cm3": 1.9e+21, "conduction_bottom_at": "zone-boundary point k = (0, 0.5, 0.5)", "distance_to_the_next_conduction_band_of_its_spin_eV": 0.0, "distance_to_the_conduction_bottom_of_the_other_spin_eV": 0.14, "hole_mass_mₑ": 4.0, "hole_masses_by_direction_mₑ": {"at 14° from c": 3.1, "along b": 4.1, "at 14° from the normal to the bc plane": 5.3}, "hole_density_of_states_mass_mₑ": 2.1, "effective_density_of_valence_states_at_300_K_per_cm3": 7.4e+19, "valence_top_at": "Γ", "distance_to_the_next_valence_band_of_its_spin_eV": 0.03, "distance_to_the_valence_top_of_the_other_spin_eV": 0.11}, "ground_state": {"method": "r²SCAN", "program": "dft", "energy_above_hull_meV_per_atom": 0, "magnetic_order": "ferromagnetic", "kind_of_order_is_decided_in_this_method": false}, "notes_on_the_results": {"notes": ["Electrons, whose edge lies at the zone-boundary point k = (0, 0.5, 0.5): 20.1 mₑ at 14° from a, 47.1 along b and 61 at 14° from the normal to the ab plane, with a harmonic mean of 34.3. Their density-of-states mass, that of one band with both spins which would hold as many carriers as all their valleys do, is 18.2 mₑ. Two bands of one spin meet at the edge, to within 5 meV. The other spin's edge lies about 0.14 eV higher.", "HSE06 puts the conduction bottom at zone-boundary point k = (0.5, 0, 0), so the electrons' masses may differ from these.", "The remaining notes are on the crystal's structure and ground state.", "The ground state's moments on plutonium are the spins alone, without the orbital moments that spin–orbit coupling brings. The real moments on plutonium, and their order, may be quite different, or they may vanish.", "The magnetic order is undecided, since the lowest states are too close to rank with confidence.", "The gap depends on the order: in r²SCAN and on the same k-points, another state, with opposed spins and no net moment, has a gap that is 0.07 eV wider."], "on_the_method": {"known_error": "We have no test on magnets or on bands as narrow as its electrons' and holes', whose masses depend strongly on the functional, and whose real carriers often hop as small polarons."}}, "run_times": {"this_property": ["r²SCAN single point with band energies, 5 runs (20 atoms, 160 k-points, spin-polarised): from 41 s (bands at 55 k-points) to 3.1 min (bands at 320 k-points) on 16 vCPUs, summing to 10 min.", "BoltzTraP2, band interpolation and Boltzmann transport (20 atoms, 30 bands, 333 irreducible k-points): 11 s on 4 vCPUs (AMD EPYC).", "Together these used 2.8 vCPU-hours."]}}